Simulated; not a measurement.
{"step": "WCl6* → WCl5* + Cl*", "covered_by": "N(CH3)2*, 4 in the cell, or 3.2 a nm²", "face": "tetragonal WSi₂(112)", "about": "Part of a network of reactions for the thermal atomic layer deposition of WSi2 on itself. The slab was cut from the crystal at rev-vdW-DF2's lattice (a = 3.226, c = 7.858 Å), and is 8.4 Å thick, with its lowest 57% of atoms held and Si outermost. In rev-vdW-DF2 it had the lowest surface energy of 19 endings of 9 low-index faces that aren't polar, each in its smallest cell, at chemical potentials midway between those of the film's equilibria with its two neighbouring solids. In rev-vdW-DF2's tests of this slab with Cl, CO and an adatom, a finer k-mesh than the energies' moved an energy of adsorption by up to 0.005 eV (0.3%), a wider cell (where the site was the same) by 0.04 eV (2.4%), and more held layers by 0.09 eV (5.5%), where the percentages are of those energies' mean size. Its outer atoms shift off their symmetric places, in patterns that lie within 0.02 eV a cell of one another. The film is taken to be this form of the crystal, though it may grow in another, or be amorphous.", "method": "Plane-wave PAW DFT in our DFT code. rev-vdW-DF2 made the structures and vibrations, from starts that learned potentials proposed, and r²SCAN+rVV10, optB88-vdW and RPBE are single points on those structures. optB88-vdW is close kin to rev-vdW-DF2, so their agreement shows little. RPBE has no dispersion, so it binds large fragments too weakly, to the slab and to each other. A star marks what is adsorbed. Energies are electronic, with no zero-point energy unless they say so. PET-MAD ran with D3 dispersion. The slab is W24Si60, with its lowest 48 atoms held, in a cell of 1.24 nm² by 27.5 Å, with a dipole correction. Its k-mesh is 2×2 shifted for structures and 3×3 for energies, which are extrapolated from a Gaussian smearing of 0.2 eV. Each energy had a search for lower electronic states. rev-vdW-DF2's also tested for a magnet, and the other methods have spin only where it found one. In a bond or a structure the slab's atoms are marked (s) and the layer's (l), and z is from the slab's highest atom under the layer alone. Atoms count as bonded within 1.22 times the sum of their covalent radii plus 0.1 Å, and hollows of different stacking aren't told apart. Wavenumbers are with the slab held still, so by the reduced mass the stretch of a bond to one of its atoms is too low, by up to about half where that atom is much the lighter. The layer is held still too, so the stretch of a heavy atom's bond to one of its light atoms can be several times too low. The layer's copies are spectators, and whatever the equation names is added to them. Every structure has that same count, which stay whole on the slab but are arranged anew, and its energy is taken against the layer alone, as its own search arranged it, which needn't be the lowest way. What is added can squeeze the spectators into the rest of a small cell, which can cost more than on a wide face at this coverage. Only a metal atom that is added, bare or in a complex, may bond to spectators, and not if one of its ligands is their like. Any other bond to one counts as another species, and so as another step. Whether such a layer would form, or last at a process's temperature, isn't tested here. Each reactant and product is at its lowest found, in a cell of its own with the whole layer. But WCl6* was sought by landing the free molecule, so a lower form may lie behind a barrier. A path may pass through such a form, and the values still count from the given one.", "the_layer_alone_in_rev-vdW-DF2": {"copies_by_their_bonds": {"N to 1 Si": 4}}, "search": "The learned potential PET-MAD began 18 scans and 40 guesses with the bonds half made, tried tops in 64 further arrangements of the spectators, and refined the lowest. DFT tried 3 of its lowest paths, and a lower one may exist. Moves between sites, of the spectators too, are taken to be faster than the step.", "known_errors": ["Against 15 barriers of small molecules on Ru, Rh, Ir and NiAl, derived from measurements (three are those of functionals that match molecular beams, one of them RPBE), the mean absolute error was 0.41 eV (46% of the mean size) in rev-vdW-DF2, 0.50 (55%) in r²SCAN+rVV10, 0.35 (39%) in optB88-vdW and 0.16 (18%) in RPBE. On average rev-vdW-DF2 put the 7 from the gas 0.56 eV (77%) too low, the 5 splittings on the surface 0.29 eV (31%) too low and the 3 recombinations 0.28 eV (22%) too high. In rev-vdW-DF2, 29 differences between them of over 0.2 eV (0.87 on average) were 58% off, and 86% had the right sign. So rev-vdW-DF2 missed our pass mark (0.2 eV and 25%, with differences under 50% off and 85% right in sign). RPBE met it. Trends between faces are barely tested. No measured case had a halogen, a precursor or a large ligand, or was on Mo or a silicide.", "In all 26 whole reactions that were checked against tabulated enthalpies (of metal halides, carbonyls and RuO₄), all four methods put the way from the gaseous precursor to the film too far uphill, by a mean 1.6 to 1.9 eV a molecule (47% to 57% of the mean size). Their spread doesn't show this error, and how it's shared among the steps is unknown.", "That check is of clean faces. Among spectators only two values were checked, water's binding among O on Ru and CO's barrier to burning among O on Rh (with 0.44 of a layer, against the measured 0.5), and the mean absolute error was 0.18 eV (20% of the mean size) in rev-vdW-DF2, 0.33 (37%) in r²SCAN+rVV10, 0.18 (21%) in optB88-vdW and 0.27 (30%) in RPBE. These are too few for a pass.", "A lower arrangement may exist. A fragment that is no step's reactant has seldom had such a start.", "Of 161 random states and tops on covered faces, a search twice as long from another seed found one lower by over 0.1 eV for 29 (18%), by 1.12 eV at most, and only a higher one for 25. It found one for 1 of the 2 that had none.", "In 14 random cases with no spin in the narrower cells, VASP's r²SCAN+rVV10 gave the saddles' heights over their two ends within 0.008 eV of this program's on average (1.0% of their mean size), and 0.04 eV at worst."], "outcome": "The top is a saddle that was converged on DFT's forces, with a negative curvature along its mode. DFT relaxations from its two sides gave the structures before and after it. Those could stop at 0.05 eV/Å, so either may be a shelf and no true minimum.", "top_above_the_reactants_eV": {"covered": {"rev-vdW-DF2": 0.08, "r²SCAN+rVV10": 0.05, "optB88-vdW": 0.06, "RPBE": -0.03, "range": "0.11 eV, of values near zero (0.03 eV without RPBE)"}, "clean": {"rev-vdW-DF2": 0.03, "r²SCAN+rVV10": 0.01, "optB88-vdW": 0.02, "RPBE": -0.04}}, "top_above_the_free_molecule_eV": {"covered": {"rev-vdW-DF2": -2.06, "r²SCAN+rVV10": -2.6, "optB88-vdW": -2.34, "RPBE": -0.2, "range": "2.40 eV, 133% of their mean size (0.54 eV without RPBE)", "signs": "agree"}, "clean": {"rev-vdW-DF2": -2.24, "r²SCAN+rVV10": -2.82, "optB88-vdW": -2.4, "RPBE": -1.34}}, "rise_of_the_top_from_the_clean_face_eV": {"rev-vdW-DF2": 0.18, "r²SCAN+rVV10": 0.22, "optB88-vdW": 0.05, "RPBE": 1.14, "range": "1.09 eV, 274% of their mean size (0.17 eV without RPBE)", "signs": "agree"}, "rates": {"about": "By transition-state theory, at kT/h over the highest in free energy of the top and the two sides, with no tunnelling, diffusion or count of equivalent paths. Where two fragments meet, a constant is per site, and is to be multiplied by both coverages. The adsorbate's atoms vibrate harmonically on a rigid slab, with imaginary modes and those under 50 cm⁻¹ raised to that, which understates the entropy of what is loosely bound. They leave out the layer's own vibrations and the entropy of its arrangements. The products apart have no energy here, so no rise to them is counted.", "°C": [200, 300, 400], "forward": {"rev-vdW-DF2_zero_point_change_to_the_top_eV": 0.0, "rev-vdW-DF2_prefactor_over_the_top_at_300_°C_per_s": "2.9e+12", "log10_rate_constant_per_s": {"rev-vdW-DF2": [11.6, 11.8, 11.9], "r²SCAN+rVV10": [12.0, 12.1, 12.1], "optB88-vdW": [11.9, 12.0, 12.1], "RPBE": [12.9, 12.8, 12.7], "range": [1.3, 1.0, 0.8], "range_without_RPBE": [0.4, 0.3, 0.2]}}, "from_the_gas": {"about": "Of an ideal gas that is trapped at every collision, and then either leaves or takes this step, on 15 sites a nm². It assumes a free way to where the path begins, which may be a ready hole in the layer, so the real chance may be orders of magnitude lower.", "collisions_per_site_and_s_at_10_Pa": [4100.0, 3700.0, 3400.0], "log10_chance_per_collision_if_the_way_in_is_free": {"rev-vdW-DF2": [0.0, 0.0, 0.0], "r²SCAN+rVV10": [0.0, 0.0, 0.0], "optB88-vdW": [0.0, 0.0, 0.0], "RPBE": [-2.3, -2.4, -2.5], "range": [2.3, 2.4, 2.5], "range_without_RPBE": [0.0, 0.0, 0.0]}}}, "in_rev-vdW-DF2": {"apart": {"WCl6*": "Cl to 1 Si (×2)", "WCl5*": "W to 2 Si; Cl to 1 Si (×2)"}, "along_the_path": {"before": {"eV_against_the_top_on_the_structures_mesh": -0.02, "parting_W1–Cl5_Å": 2.7, "bonded": "Cl to 1 Si (×2)"}, "top": {"eV_against_the_top_on_the_structures_mesh": 0.0, "parting_W1–Cl5_Å": 3.05, "bonded": "Cl to 1 Si (×2)"}, "after": {"eV_against_the_top_on_the_structures_mesh": -0.09, "parting_W1–Cl5_Å": 4.09, "bonded": "Cl to 1 Si (×2)"}}, "at_the_top": {"bonds_to_the_slab_Å": {"Cl5–Si(s)": [2.19], "Cl7–Si(s)": [2.29]}, "own_bonds_Å": {"W1–Cl2": 2.28, "W1–Cl3": 2.26, "W1–Cl4": 2.3, "W1–Cl6": 2.28, "W1–Cl7": 2.58}, "bader_charge_e": -1.41, "bader_charges_e": {"W1": 1.9, "Cl2": -0.51, "Cl3": -0.45, "Cl4": -0.49, "Cl5": -0.71, "Cl6": -0.49, "Cl7": -0.66}, "work_function_eV": {"the_layer_alone": 3.76, "with_it": 4.83}, "moment_of_the_cell_μB": 1.72, "wavenumbers_cm-1": "30i 36 48 52 60 69 84 105 119 129 133 137 148 170 203 225 251 345 353 369 379", "to_the_nearest_spectators_Å": ["Cl2–H(l) 2.54", "Cl5–H(l) 2.56", "Cl6–H(l) 2.71"], "structure_Å": "W1 0.00 0.00 3.68; Cl2 1.32 1.16 2.24; Cl3 -0.84 1.53 5.12; Cl4 1.65 -0.63 5.15; Cl5 1.53 -2.11 2.10; Cl6 -1.32 -1.85 3.92; Cl7 -1.90 0.86 2.14; Si(s) 1.53 -2.11 -0.09; Si(s) -1.58 0.97 -0.12; H(l) 3.48 2.45 2.62; H(l) -0.03 -4.13 1.97; H(l) -3.20 -3.51 2.89"}}, "notes": ["Where a top lies below the reactants or the products, the barrier is only the rise to the higher of those."], "doubts": ["The barrier to getting through the layer from the gas has no estimate here, and may be what limits this step.", "Some of these results are doubtful; see the notes after them."], "notes_on_the_results": {"doubts": ["On PET-MAD 8 of 56 starts of WCl6* broke up, so it may split where it reaches the slab, as most of those starts put it in a ready hole in the layer. Its state is only the lowest that stayed whole.", "In rev-vdW-DF2 1 of 5 starts of WCl6* on the clean face didn't stay as they were. The lowest of those became WCl5* + Cl*, 0.02 eV above the given state, which may be short-lived."]}, "run_times": ["a search for a fragment's layers with the learned potential PET-MAD (165 atoms): 5,395 s on 16 vCPUs (AMD EPYC).", "anneals by molecular dynamics, and relaxations with a learned potential, and not DFT (120 atoms): 59 s on one shared H100.", "relaxations with a learned potential, and not DFT (120 atoms): 2 s on one shared H100.", "rev-vdW-DF2 relaxation of a slab in our DFT code, 5 runs (120 atoms): 262 to 315 s each on 16 vCPUs (AMD EPYC, Intel Xeon).", "rev-vdW-DF2 single point on a slab in our DFT code, with a search for lower electronic states, 3 runs (120 atoms): 23 to 436 s each on 16 vCPUs (AMD EPYC, Intel Xeon).", "a search for a fragment's poses with the learned potential PET-MAD (91 atoms): 1,088 s on 16 vCPUs (AMD EPYC).", "a search for a step's saddles with the learned potential PET-MAD, 2 runs (91 to 127 atoms): 723 to 1,962 s each on 16 vCPUs (AMD EPYC).", "a search for a fragment's poses among spectators with the learned potential PET-MAD (127 atoms): 1,017 s on 16 vCPUs (Intel Xeon).", "rev-vdW-DF2 search for a saddle and its ends in our DFT code, with the learned potential PET-MAD choosing the steps (127 atoms): 1,221 s on 16 vCPUs (AMD EPYC).", "r²SCAN+rVV10 single point on a slab in our DFT code, with a search for lower electronic states (120 atoms): 355 s on 16 vCPUs (Intel Xeon).", "optB88-vdW single point on a slab in our DFT code, with a search for lower electronic states (120 atoms): 110 s on 16 vCPUs (Intel Xeon).", "RPBE single point on a slab in our DFT code, with a search for lower electronic states (120 atoms): 39 s on 16 vCPUs (AMD EPYC).", "rev-vdW-DF2 single point on a slab in our DFT code, with a search for lower electronic states (127 atoms): 192 s on 32 vCPUs (AMD EPYC).", "r²SCAN+rVV10 single point on a slab in our DFT code, with a search for lower electronic states (127 atoms): 396 s on 32 vCPUs (Intel Xeon).", "optB88-vdW single point on a slab in our DFT code, with a search for lower electronic states (127 atoms): 227 s on 32 vCPUs (Intel Xeon).", "RPBE single point on a slab in our DFT code, with a search for lower electronic states (127 atoms): 140 s on 32 vCPUs (AMD EPYC).", "rev-vdW-DF2 force constants of an adsorbate by finite differences in our DFT code, 2 runs (127 atoms): 470 to 590 s each on 16 vCPUs (AMD EPYC)."]}